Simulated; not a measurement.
{"material": "amorphous Ge₅₀Se₅₀", "family": "infrared chalcogenide glasses", "design": {"base": "Ge", "second": "Se", "second_percent": 50, "third": null, "third_percent": 0, "fourth": null, "fourth_percent": 0}, "nominal_atomic_percent": {"Ge": 50.0, "Se": 50.0}, "method": "A learned potential (a NEP) cooled 6 melts of about 100 atoms (starting temperature 1200 K) at 0.7 K/ps, under 0.3 GPa, and another, PET-MAD, annealed them. r²SCAN+rVV10 then relaxed each glass's atoms and volume at 0 K. The melts were cooled under a load, which was chosen to bring six trial glasses near their measured densities. So fast a quench leaves more disorder than a real glass has, and the composition may really crystallise or unmix. VASP then calculated the cells in r²SCAN+rVV10 at one k-point, without spin. A cell counts as relaxed if no force is over 0.15 eV/Å. A learned potential proposes how the ions follow a strain or a field, and directions in which it slides are pinned. That can leave one cell's modulus a fifth too high. The moduli are Voigt's averages, an upper bound. Neighbours are counted within 0.4 Å of the sum of their covalent radii but not across four-membered rings, and their means are over the atoms. The mean bond length averages each kind of bond's median. The formation energy is from the elements' crystals and molecules, whose runs had their own cutoff and k-meshes, with no correction. The electrons' responses are plain r²SCAN's. The spectrum is of independent electrons on a finer mesh, with the empty bands raised by HSE06's shift. Tauc's line is fitted where α is 100,000 to 400,000 per cm. The index is at 1550 nm, from that spectrum alone. The index leaves out the defects' absorption, below the Tauc gap or under 0.25 eV in r²SCAN. A nearly gapless cell's index can be a fifth from the others'.", "check_against_measurements": {"summary": "Against measurements on chalcogenide films and glasses, this method's mean error, and its root-mean-square error in a change, were: density 3% low and 4% (32 cases, and 1 with no value); Young's modulus 14% low and 20% (32 cases); index 7% high and 11% (18 cases); dielectric constant κ 4% high and 24% (8 cases, and 2 with no value); Tauc gap 22% low and 29% (27 cases). Over amorphous materials of all sorts, they were 1% high and 2% for 50 bond lengths, and 1% high and 13% for 53 coordination numbers. Between like materials the Tauc gap did no better than predicting no change. There were too few cases to judge dielectric constant κ. No formation energy or thermal conductivity was compared.", "properties": {"density": {"bar": "met", "least_change_taken_as_resolved": "10%"}, "Young's modulus": {"bar": "missed, with an error in a change of 20%, against a bar of 13% and 44% for predicting no change", "least_change_taken_as_resolved": "22%"}, "refractive index": {"bar": "missed, with an error in a change of 11%, against a bar of 3.5% and 22% for predicting no change", "least_change_taken_as_resolved": "13%"}, "mean bond length": {"bar": "missed, with an error in a change of 2.7% among films, against a bar of 2% and 22% for predicting no change", "least_change_taken_as_resolved": "4%"}, "mean coordination number": {"bar": "missed, with an error in a change of 13% (15% among films), against a bar of 10% and 69% for predicting no change", "least_change_taken_as_resolved": "17%"}}, "failed": {"Tauc gap, between like materials": "an error in a change of 29%, against a bar of 9% and 24% for predicting no change"}}, "remarks": ["Tauc's line is fitted to the cells' mean r²SCAN spectrum of independent electrons, raised by that much, where α is 100,000 to 400,000 cm⁻¹."], "density_g_per_cm3": {"mean": 4.778, "standard_error": 0.019, "cells": 6}, "youngs_modulus_gpa": {"mean": 30.364, "standard_error": 1.211, "cells": 6}, "refractive_index": {"mean": 3.553, "standard_error": 0.031, "cells": 4}, "static_dielectric_constant": {"mean": 19.982, "standard_error": 1.073, "cells": 4}, "tauc_gap_ev": {"mean": 0.841, "standard_error": 0.041, "cells": 4}, "mean_coordination": {"mean": 3.01, "standard_error": 0.016, "cells": 6}, "mean_bond_length_angstrom": {"mean": 2.483, "standard_error": 0.006, "cells": 6}, "formation_energy_ev_per_atom": {"mean": -0.117, "standard_error": 0.001, "cells": 6}, "reuss_lower_bound_on_youngs_modulus_gpa": 28.896, "neighbours": {"Ge": {"Ge": {"number": 1.18, "median_distance_angstrom": 2.526}, "Se": {"number": 2.42, "median_distance_angstrom": 2.473}}, "Se": {"Ge": {"number": 2.42, "median_distance_angstrom": 2.473}}}, "spectrum": {"note": "Near and below the gap it includes the defect states that so fast a quench leaves.", "photon_energy_ev": [0.3, 0.8, 1.3, 1.8, 2.3, 2.8, 3.3, 3.8], "epsilon_2": [0.0, 0.589, 2.673, 5.332, 7.252, 8.962, 10.57, 11.641]}, "notes_on_the_results": {"remarks": ["HSE06's highest filled and lowest empty levels at Γ, which may be a defect's, lie 1.05, 0.77, 0.81, 1.02 eV apart in the cells. It puts the six levels on each side of the gap 0.37 eV further apart, on average, than r²SCAN does.", "The cells' own indices are 3.467, 3.618, 3.566, 3.560, and those cells' mean density is 4.784 g/cm³."]}, "run_times": ["melt and quench on a learned NEP in LAMMPS, and an anneal on PET-MAD-S 1.6, 6 runs (100 atoms): 1,397 to 1,467 s each on 4 vCPUs (AMD EPYC).", "r²SCAN+rVV10 relaxation in VASP, 6 runs (100 atoms): 383 to 1,181 s each on 16 vCPUs (AMD EPYC, Intel Xeon).", "r²SCAN response to a field in VASP, 4 runs (100 atoms): 1,326 to 2,323 s each on 16 vCPUs (AMD EPYC, Intel Xeon).", "r²SCAN+rVV10 force constants in VASP, 4 runs (100 atoms): 348 to 622 s each on 16 vCPUs (AMD EPYC, Intel Xeon).", "r²SCAN+rVV10 elastic constants in VASP, 6 runs (100 atoms): 581 to 1,309 s each on 16 vCPUs (Intel Xeon).", "HSE06 levels in VASP, 4 runs (100 atoms): 147 to 205 s each on 16 vCPUs (AMD EPYC, Intel Xeon).", "r²SCAN optical spectrum in VASP, 4 runs (100 atoms): 354 to 462 s each on 16 vCPUs (AMD EPYC, Intel Xeon)."]}